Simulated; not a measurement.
{"title": "The residual resistivity of Co (hcp) with Si on sites of Co, 3.1 for each 100 of all its sites", "composition, at.%": {"Co": 96.9, "Si": 3.1}, "the perfect crystal": "Co (hcp), P6_3/mmc (194)", "series": ["The residual resistivity of Co (hcp) with Si on sites of Co", "The residual resistivity of Co (hcp) with defects, about 3 for each 100 of all the crystal's sites", "The residual resistivity of metals with Si on sites of the host, about 3 for each 100 of all the crystal's sites"], "method": "The Kubo–Greenwood formula, summed by our own script on the levels and velocities of plane-wave PAW DFT in VASP 6.6.1, in PBEsol, r²SCAN and LDA, all on structures that PBEsol relaxed at 400 eV on 2×2×2 k-points. Each method has one self-consistent run on each cell, on 8 other inequivalent k-points, at 400 eV, with a Gaussian smearing of 0.1 eV and the PBE PAW datasets Si and Co. The moments are collinear and began parallel, but were free to turn over, and no other magnetic order was tried. Each spin's resistivity is fitted alone, and the two are combined in parallel, as if no spin flipped. PBEsol comes first, since r²SCAN tends to overestimate metals' moments. A periodic cell conducts perfectly by itself, so each one's conductivity, as a mean over directions, was summed with an added scattering rate η of 0.1 to 0.5 eV (a Lorentzian's half width), and fitted to 1/(ρ + aη) + cη. The result is the cells' mean ρ, and the extrapolation is our own. The atoms are at rest, so it leaves out phonons, as well as grain boundaries, surfaces, spin–orbit coupling and localisation beyond the cell.", "structures found by": "Three supercells of different shapes each had 192 Co sites. In each, 6 random Co atoms were replaced by Si. Each cell was shaken and relaxed on the learned potential PET-MAD, and PBEsol then relaxed its atoms and its cell. The disorder is frozen in, and wasn't annealed. We didn't calculate whether the crystal would hold so much, or would hold it in this form, so a real film may instead have other defects, clusters or a second phase.", "our tests": "We compared about 680 of our results with about 3 defects for each 100 sites, in PBEsol, with the dilute limit by another method and program, which they needn't match exactly. In hosts with ample carriers, about 530 defects with no spin gave a median of 0.99 times that limit, with four fifths between 0.78 and 1.22 times, and all between 0.3 and 2.5. Another 70 weak scatterers, whose limit is under 5 µΩ·cm, gave 0.8 to 2.3 times, and 34 that were run with spin 0.2 to 1.9. In semimetals and other hosts with few carriers, 46 gave 0.1 to 3.3 times. That leaves out the cases that we call unresolved and ten whose guests lay in another place, and no larger amount was compared. The functionals share these errors, so their spread is no bound on them.", "lab check": "This method narrowly passed its lab check on crystals. r²SCAN (or PBEsol, for three with moments) was off by a factor of 1.32 on average, where our limit for passing is 1.35, against the measured residual resistivities of 21 crystals with 2 to 26% of vacancies or solutes. It gave 0.6 to 1.3 times the measured value, but 3.5 times for one nitride whose perfect crystal is unstable. It put in the right order all ten pairs that differ only in amount, and whose measured values differ by over 20%. None had interstitials or exchanged atoms, and none was of NiAl, TiN, Ru, Mo, Rh or Ir.", "doubts": ["Its moments began parallel, and its electrons' spins never flip. Unaligned moments or spin–orbit coupling could raise the value. r²SCAN tends to overestimate metals' moments.", "Some of these results are doubtful; see the notes after them."], "results": {"PBEsol": {"the residual resistivity, in µΩ·cm": 12.2, "the same from each cell alone, µΩ·cm": [12.4, 12.2, 12.1], "the same from η of 0.2 to 0.6 eV, µΩ·cm": 15.0, "the same for each spin alone, along the starting moments and against them, as a mean over the cells with spin, µΩ·cm": [15, 70], "the same for the perfect crystal, which should give zero, µΩ·cm": 0.3, "the perfect crystal's for each spin alone, µΩ·cm": [0.3, 2.9], "states at the Fermi level, per eV and atom": 0.85, "the perfect crystal's states there": 0.84, "mean and largest size of an atom's moment, μB": [1.46, 1.58], "each cell's net moment and the sum of its atoms' moments' sizes, μB": [[280.2, 281.0], [279.6, 280.4], [280.1, 280.9]]}, "r²SCAN": {"the residual resistivity, in µΩ·cm": 16.2, "the same from each cell alone, µΩ·cm": [15.4, 14.8, 18.3], "the same from η of 0.2 to 0.6 eV, µΩ·cm": 17.7, "the same for each spin alone, along the starting moments and against them, as a mean over the cells with spin, µΩ·cm": [20, 86], "the same for the perfect crystal, which should give zero, µΩ·cm": 0.0, "the perfect crystal's for each spin alone, µΩ·cm": [0.0, 4.2], "states at the Fermi level, per eV and atom": 0.75, "the perfect crystal's states there": 0.76, "mean and largest size of an atom's moment, μB": [1.68, 1.79], "each cell's net moment and the sum of its atoms' moments' sizes, μB": [[321.4, 322.2], [323.2, 324.0], [322.3, 323.2]]}, "LDA": {"the residual resistivity, in µΩ·cm": 11.8, "the same from each cell alone, µΩ·cm": [11.6, 12.2, 11.6], "the same from η of 0.2 to 0.6 eV, µΩ·cm": 15.8, "the same for each spin alone, along the starting moments and against them, as a mean over the cells with spin, µΩ·cm": [14, 65], "the same for the perfect crystal, which should give zero, µΩ·cm": 0.6, "the perfect crystal's for each spin alone, µΩ·cm": [0.9, 2.5], "states at the Fermi level, per eV and atom": 0.88, "the perfect crystal's states there": 0.87, "mean and largest size of an atom's moment, μB": [1.4, 1.53], "each cell's net moment and the sum of its atoms' moments' sizes, μB": [[267.9, 268.6], [267.8, 268.5], [268.7, 269.4]]}}, "the methods' range, as % of their mean": 33, "the resistivity over the number of defects for each 100 of all the sites, µΩ·cm": {"PBEsol": 3.9, "r²SCAN": 5.2, "LDA": 3.8}, "each element's rough share of the states at the Fermi level within the atoms' spheres, in PBEsol, %": {"Co": 100, "Si": 0}, "the relaxed cells, in PBEsol": {"density, g/cm³": 9.35, "the perfect crystal's density, g/cm³": 9.5, "swelling over the perfect crystal with as many sites, % by volume (unsure by 0.5 points or more)": -0.1, "the largest principal strain of any cell against the perfect crystal, at equal volumes, % (unsure by up to 2 points)": 0.2, "rms move of the atoms from their sites, Å": 0.01, "shortest and typical distance from an atom of the first element to the nearest of the second, Å": {"Si–Si": [2.62, 3.71], "Si–Co": [2.39, 2.44], "Co–Co": [2.4, 2.42]}}, "the first cell": {"vectors, Å": [[11.018, 2.12, 3.956], [4.898, -0.002, -11.869], [-2.45, 12.729, 0.001]], "atoms, Å": [["Si", 6.11, 7.77, -10.88], ["Si", 6.11, 9.2, -0.98], ["Si", 8.57, 7.76, -2.97], ["Si", 11.03, 9.2, -4.95], ["Si", 14.7, 5.66, -6.92], ["Si", 0.0, 11.31, -0.99], ["Co", 4.89, 1.4, -10.88], ["Co", 6.12, 0.7, -8.9], ["Co", 1.22, 3.53, -2.97], ["Co", 2.45, 2.83, -0.99], ["Co", 6.13, 3.54, -10.88], ["Co", 7.35, 2.82, -8.9], ["Co", 4.91, 5.65, -10.88], ["Co", 6.13, 4.94, -8.9], ["Co", 3.66, 7.78, -10.88], ["Co", 4.89, 7.07, -8.89], ["Co", 3.68, 3.53, -6.93], ["Co", 4.9, 2.83, -4.95], ["Co", 3.67, 3.54, -2.96], ["Co", 4.89, 2.82, -0.99], ["Co", 3.66, 3.54, 0.99], ["Co", 9.79, 2.83, -8.9], ["Co", 2.45, 5.66, -6.92], ["Co", 3.67, 4.95, -4.95], ["Co", 2.45, 5.66, -2.97], ["Co", 3.68, 4.96, -0.99], ["Co", 2.45, 5.65, 0.99], ["Co", 8.57, 4.95, -8.9], ["Co", 1.22, 7.78, -2.96], ["Co", 2.45, 7.08, -1.0], ["Co", 7.35, 7.07, -8.89], ["Co", 0.0, 9.9, -2.98], ["Co", 1.24, 9.19, -1.0], ["Co", 4.89, 9.9, -10.87], ["Co", 6.12, 9.19, -8.89], ["Co", 3.67, 12.02, -10.86], ["Co", 4.89, 11.31, -8.91], ["Co", 6.12, 3.53, -6.92], ["Co", 7.34, 2.82, -4.95], ["Co", 6.12, 3.54, -2.97], ["Co", 7.35, 2.83, -0.99], ["Co", 6.12, 3.54, 0.99], ["Co", 12.24, 2.83, -8.9], ["Co", 4.9, 5.66, -6.92], ["Co", 6.12, 4.95, -4.94], ["Co", 4.9, 5.65, -2.96], ["Co", 6.12, 4.95, -0.99], ["Co", 4.9, 5.66, 0.99], ["Co", 11.02, 4.95, -8.9], ["Co", 3.68, 7.77, -6.93], ["Co", 4.9, 7.07, -4.94], ["Co", 3.68, 7.77, -2.97], ["Co", 4.89, 7.07, -0.99], ["Co", 3.67, 7.78, 0.99], ["Co", 9.8, 7.07, -8.9], ["Co", 2.45, 9.9, -6.92], ["Co", 3.67, 9.19, -4.95], ["Co", 2.45, 9.9, -2.97], ["Co", 3.67, 9.19, -0.99], ["Co", 2.45, 9.9, 0.99], ["Co", 8.57, 9.2, -8.9], ["Co", 1.22, 12.02, -6.92], ["Co", 2.45, 11.32, -4.95], ["Co", 1.22, 12.02, -2.98], ["Co", 2.45, 11.31, -0.99], ["Co", 1.22, 12.02, 1.0], ["Co", 7.35, 11.32, -8.9], ["Co", 2.45, 1.42, -2.97], ["Co", 3.67, 0.71, -0.99], ["Co", 7.35, 1.41, -10.88], ["Co", 6.12, 13.43, -8.9], ["Co", 8.57, 3.54, -6.93], ["Co", 9.8, 2.83, -4.95], ["Co", 8.57, 3.53, -2.97], ["Co", 9.8, 2.83, -0.99], ["Co", 8.57, 3.54, 0.99], ["Co", 9.79, 2.82, 2.96], ["Co", 7.34, 5.66, -6.92], ["Co", 8.58, 4.95, -4.95], ["Co", 7.35, 5.64, -2.96], ["Co", 8.57, 4.95, -0.98], ["Co", 7.34, 5.65, 0.99], ["Co", 8.57, 4.95, 2.96], ["Co", 6.12, 7.78, -6.93], ["Co", 7.34, 7.07, -4.96], ["Co", 6.11, 7.78, -2.97], ["Co", 7.35, 7.06, -0.98], ["Co", 6.11, 7.78, 1.0], ["Co", 7.34, 7.07, 2.96], ["Co", 4.9, 9.9, -6.93], ["Co", 6.12, 9.19, -4.95], ["Co", 4.89, 9.9, -2.98], ["Co", 4.89, 9.9, 1.01], ["Co", 11.02, 9.19, -8.9], ["Co", 3.67, 12.02, -6.92], ["Co", 4.89, 11.31, -4.94], ["Co", 3.67, 12.02, -2.96], ["Co", 4.89, 11.32, -0.99], ["Co", 3.67, 12.02, 0.99], ["Co", 9.79, 11.31, -8.9], ["Co", 4.9, 1.41, -6.92], ["Co", 6.12, 0.71, -4.94], ["Co", 4.9, 1.41, -2.97], ["Co", 3.68, 13.43, -0.99], ["Co", 4.9, 1.41, 0.99], ["Co", 8.57, 13.43, -8.9], ["Co", 11.02, 3.53, -6.92], ["Co", 12.24, 2.83, -4.95], ["Co", 11.02, 3.54, -2.97], ["Co", 12.24, 2.83, -0.99], ["Co", 11.02, 3.54, 0.99], ["Co", 1.23, 0.71, -0.99], ["Co", 9.8, 5.66, -6.92], ["Co", 11.02, 4.95, -4.95], ["Co", 9.79, 5.64, -2.97], ["Co", 11.02, 4.95, -0.99], ["Co", 9.8, 5.65, 0.99], ["Co", 0.0, 2.82, -1.0], ["Co", 8.57, 7.77, -6.92], ["Co", 9.79, 7.07, -4.96], ["Co", 9.8, 7.07, -0.98], ["Co", 8.57, 7.78, 0.99], ["Co", 9.79, 7.07, 2.95], ["Co", 7.34, 9.9, -6.92], ["Co", 8.56, 9.18, -4.95], ["Co", 7.33, 9.9, -2.98], ["Co", 8.58, 9.19, -0.98], ["Co", 7.35, 9.9, 1.0], ["Co", 8.57, 9.2, 2.97], ["Co", 6.12, 12.02, -6.93], ["Co", 7.35, 11.31, -4.94], ["Co", 6.12, 12.02, -2.97], ["Co", 7.34, 11.32, -0.99], ["Co", 6.12, 12.02, 0.99], ["Co", 7.34, 11.31, 2.97], ["Co", 7.34, 1.41, -6.92], ["Co", 6.12, 13.43, -4.95], ["Co", 7.34, 1.41, -2.97], ["Co", 6.12, 13.44, -0.99], ["Co", 7.34, 1.42, 0.99], ["Co", 6.13, 13.43, 2.96], ["Co", 13.47, 3.53, -6.93], ["Co", 3.67, 0.7, -8.9], ["Co", 13.46, 3.54, -2.97], ["Co", 3.68, 0.7, -4.94], ["Co", 12.24, 5.66, -6.92], ["Co", 13.46, 4.96, -4.93], ["Co", 12.24, 5.65, -2.97], ["Co", 2.45, 2.83, -4.95], ["Co", 11.01, 7.78, -6.94], ["Co", 12.25, 7.07, -4.94], ["Co", 11.03, 7.78, -2.96], ["Co", 1.23, 4.95, -4.95], ["Co", 11.01, 7.78, 0.99], ["Co", 1.23, 4.95, -1.0], ["Co", 9.79, 9.9, -6.93], ["Co", 9.8, 9.9, -2.95], ["Co", 11.01, 9.19, -0.98], ["Co", 9.79, 9.9, 0.99], ["Co", 0.0, 7.07, -1.0], ["Co", 8.57, 12.02, -6.92], ["Co", 9.79, 11.32, -4.94], ["Co", 8.57, 12.02, -2.97], ["Co", 9.79, 11.31, -0.99], ["Co", 8.57, 12.02, 0.98], ["Co", -1.24, 9.19, -0.99], ["Co", 9.79, 1.41, -6.92], ["Co", 8.57, 13.43, -4.94], ["Co", 7.34, 14.14, -2.97], ["Co", 8.56, 13.43, -0.99], ["Co", 7.34, 14.14, 0.99], ["Co", 8.56, 13.43, 2.97], ["Co", 4.9, 2.82, -8.89], ["Co", 13.46, 7.78, -6.92], ["Co", 3.68, 4.95, -8.89], ["Co", 12.25, 9.89, -6.94], ["Co", 2.46, 7.07, -8.91], ["Co", 12.25, 9.9, -2.96], ["Co", 2.45, 7.08, -4.95], ["Co", 11.01, 12.02, -6.92], ["Co", 12.24, 11.32, -4.94], ["Co", 11.01, 12.02, -2.96], ["Co", 1.22, 9.19, -4.94], ["Co", 9.8, 14.15, -6.92], ["Co", 11.02, 13.43, -4.95], ["Co", 9.79, 14.14, -2.97], ["Co", 0.0, 11.31, -4.94], ["Co", 9.79, 14.14, 0.98], ["Co", 13.46, 12.02, -6.92], ["Co", 3.67, 9.19, -8.9], ["Co", 12.24, 14.14, -6.93], ["Co", 2.44, 11.31, -8.9]]}, "notes_on_the_results": {"doubts": ["In PBEsol and LDA a higher range of η moves the value by over 20%.", "The methods differ by over 30%."]}, "run_times": ["relaxations with the learned potential PET-MAD, and not DFT, 4 runs (192 atoms): 19 to 40 s each on 4 vCPUs (AMD EPYC, Intel Xeon).", "PBEsol test for moments, in VASP, 4 runs (192 atoms): 2,203 to 2,893 s each on 32 vCPUs (AMD EPYC).", "PBEsol relaxation, in VASP, 8 runs (192 atoms): 1,166 to 6,331 s each on 32 vCPUs (AMD EPYC).", "r²SCAN single point with optical matrix elements, in VASP, 6 runs (192 atoms): 5,318 to 9,919 s each on 32 vCPUs (AMD EPYC, Intel Xeon).", "PBEsol single point with optical matrix elements, in VASP, 6 runs (192 atoms): 3,436 to 9,812 s each on 32 vCPUs (AMD EPYC, Intel Xeon).", "LDA single point with optical matrix elements, in VASP, 6 runs (192 atoms): 6,407 to 10,202 s each on 32 vCPUs (AMD EPYC, Intel Xeon)."]}